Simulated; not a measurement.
{"series": "Fluorite oxides with 1 La on cation sites, 1 Al on cation sites and 1 anion vacancy, in a cell of 32 formula units, stress-free", "what_changes": "the host", "about": "These values are gathered from the members' own records, and the series may have further members that aren't given here. A pair of members is compared in the methods that have both. The methods disagree on it if two put it in opposite orders, each by more than any stated margin, and it's otherwise too close to tell if one is within that margin. Signs are counted likewise. A percentage is null where the mean size is within the margin. Agreement between methods doesn't show that they're right.", "quantities": [{"quantity": "the monoclinic (P2₁/c) phase's energy over the polar phase's, in meV per formula unit", "methods_and_checks": ["DFT, from structures that the learned potential PET-MAD proposed. Each semilocal functional has its own relaxations, and any other method is a single point on those of r²SCAN+rVV10. The nearest checks against measurements follow, for r²SCAN+rVV10. The tetragonal phase's energy over the monoclinic's at 0 K, against the heats of that change in hot HfO2 and ZrO2: 28% too high on 2 values (mark 30%); the change is 98% off. This missed our marks. Whether the dopants with which one lab found a high remanent polarisation (Y, La, Sr, Ba, Nd, Sm and Er) favour polar over monoclinic HfO2, at 6.25%, more than those with a low one (Al, Ga, In, Mg, Co and Ni): 42 of 42 pairs go the right way. This met our marks. The order within either group wasn't tested. Which way HfO2's phases move with more Y, Sr, Ba, Mg or Ce, against experiment: 5 of 6 go the right way. This met our marks. The wrong one is Mg's."], "members": [{"member": "Hf0.5Zr0.5O2", "r²SCAN+rVV10": -20.9, "r²SCAN": -38.4, "PBEsol": -38.5, "LDA": -25.0, "HSE06": -50.8}, {"member": "HfO2", "r²SCAN+rVV10": -25.3, "r²SCAN": -43.3, "PBEsol": -42.3, "LDA": -29.8, "HSE06": -53.4}, {"member": "ZrO2", "r²SCAN+rVV10": -18.1, "r²SCAN": -35.0, "PBEsol": -36.5, "LDA": -22.3, "HSE06": -49.7}], "agreement": {"margin": 2.0, "all methods": {"on_each_member's_sign": {"agree": 3, "disagree": 0}, "on_each_pair's_order": {"agree": 2, "disagree": 0, "too_close_to_tell": 1}}, "r²SCAN against r²SCAN+rVV10": {"on_each_member's_sign": {"agree": 3, "disagree": 0}, "on_each_pair's_order": {"agree": 3, "disagree": 0}, "mean_difference": -17.5, "mean_absolute_difference_as_percent_of_the_mean_size": 81.5, "mean_absolute_difference_in_changes_between_members_as_percent_of_their_mean_size": 15.3}, "PBEsol against r²SCAN+rVV10": {"on_each_member's_sign": {"agree": 3, "disagree": 0}, "on_each_pair's_order": {"agree": 2, "disagree": 0, "too_close_to_tell": 1}, "mean_difference": -17.7, "mean_absolute_difference_as_percent_of_the_mean_size": 82.4, "mean_absolute_difference_in_changes_between_members_as_percent_of_their_mean_size": 19.4}, "LDA against r²SCAN+rVV10": {"on_each_member's_sign": {"agree": 3, "disagree": 0}, "on_each_pair's_order": {"agree": 3, "disagree": 0}, "mean_difference": -4.27, "mean_absolute_difference_as_percent_of_the_mean_size": 19.9, "mean_absolute_difference_in_changes_between_members_as_percent_of_their_mean_size": 5.6}, "HSE06 against r²SCAN+rVV10": {"on_each_member's_sign": {"agree": 3, "disagree": 0}, "on_each_pair's_order": {"agree": 2, "disagree": 0, "too_close_to_tell": 1}, "mean_difference": -29.9, "mean_absolute_difference_as_percent_of_the_mean_size": 139.3, "mean_absolute_difference_in_changes_between_members_as_percent_of_their_mean_size": 48.6}}}, {"quantity": "the tetragonal (P4₂/nmc) phase's energy over the polar phase's, in meV per formula unit", "methods_and_checks": ["DFT, from structures that the learned potential PET-MAD proposed. Each semilocal functional has its own relaxations, and any other method is a single point on those of r²SCAN+rVV10. The nearest checks against measurements follow, for r²SCAN+rVV10. The tetragonal phase's energy over the monoclinic's at 0 K, against the heats of that change in hot HfO2 and ZrO2: 28% too high on 2 values (mark 30%); the change is 98% off. This missed our marks. Whether the dopants with which one lab found a high remanent polarisation (Y, La, Sr, Ba, Nd, Sm and Er) favour polar over monoclinic HfO2, at 6.25%, more than those with a low one (Al, Ga, In, Mg, Co and Ni): 42 of 42 pairs go the right way. This met our marks. The order within either group wasn't tested. Which way HfO2's phases move with more Y, Sr, Ba, Mg or Ce, against experiment: 5 of 6 go the right way. This met our marks. The wrong one is Mg's."], "members": [{"member": "Hf0.5Zr0.5O2", "note": "Its own record lists a doubt. The cell that is listed as tetragonal is so only on average. It has distorted with the cell's own period, and only 57% of the Hf and Zr that could have eight bonds keep them. An undistorted tetragonal phase would lie higher.", "r²SCAN+rVV10": 4.3, "r²SCAN": 6.5, "PBEsol": 1.8, "LDA": -6.1, "HSE06": 0.2}, {"member": "HfO2", "note": "Its own record lists a doubt. The cell that is listed as tetragonal is so only on average. It has distorted with the cell's own period, and only 42% of the Hf and Zr that could have eight bonds keep them. An undistorted tetragonal phase would lie higher.", "r²SCAN+rVV10": 10.8, "r²SCAN": 12.4, "PBEsol": 7.9, "LDA": 2.0, "HSE06": 5.8}, {"member": "ZrO2", "r²SCAN+rVV10": -12.4, "r²SCAN": -11.5, "PBEsol": -12.8, "LDA": -27.1, "HSE06": -13.3}], "agreement": {"margin": 2.0, "all methods": {"on_each_member's_sign": {"agree": 1, "disagree": 1, "too_close_to_tell": 1}, "on_each_pair's_order": {"agree": 3, "disagree": 0}}, "r²SCAN against r²SCAN+rVV10": {"on_each_member's_sign": {"agree": 3, "disagree": 0}, "on_each_pair's_order": {"agree": 3, "disagree": 0}, "mean_difference": 1.57, "mean_absolute_difference_as_percent_of_the_mean_size": 17.1, "mean_absolute_difference_in_changes_between_members_as_percent_of_their_mean_size": 5.6}, "PBEsol against r²SCAN+rVV10": {"on_each_member's_sign": {"agree": 2, "disagree": 0, "too_close_to_tell": 1}, "on_each_pair's_order": {"agree": 3, "disagree": 0}, "mean_difference": -1.93, "mean_absolute_difference_as_percent_of_the_mean_size": 21.1, "mean_absolute_difference_in_changes_between_members_as_percent_of_their_mean_size": 10.8}, "LDA against r²SCAN+rVV10": {"on_each_member's_sign": {"agree": 1, "disagree": 1, "too_close_to_tell": 1}, "on_each_pair's_order": {"agree": 3, "disagree": 0}, "mean_difference": -11.3, "mean_absolute_difference_as_percent_of_the_mean_size": 123.3, "mean_absolute_difference_in_changes_between_members_as_percent_of_their_mean_size": 25.4}, "HSE06 against r²SCAN+rVV10": {"on_each_member's_sign": {"agree": 2, "disagree": 0, "too_close_to_tell": 1}, "on_each_pair's_order": {"agree": 3, "disagree": 0}, "mean_difference": -3.33, "mean_absolute_difference_as_percent_of_the_mean_size": 36.4, "mean_absolute_difference_in_changes_between_members_as_percent_of_their_mean_size": 17.7}}}, {"quantity": "the polar phase's gap, in eV", "methods_and_checks": ["DFT, from structures that the learned potential PET-MAD proposed. Each semilocal functional has its own relaxations, and any other method is a single point on those of r²SCAN+rVV10. The gap counts a defect's level. The nearest checks against measurements follow. The HSE06 gap, against a film of Hf0.5Zr0.5O2: 6% too high on 1 value (mark 10%). This met our marks."], "members": [{"member": "Hf0.5Zr0.5O2", "r²SCAN+rVV10": 3.99, "r²SCAN": 4.0, "PBEsol": 3.51, "LDA": 3.5, "HSE06": 5.07}, {"member": "HfO2", "r²SCAN+rVV10": 4.11, "r²SCAN": 4.13, "PBEsol": 3.61, "LDA": 3.6, "HSE06": 5.21}, {"member": "ZrO2", "r²SCAN+rVV10": 3.9, "r²SCAN": 3.91, "PBEsol": 3.43, "LDA": 3.43, "HSE06": 4.98}], "agreement": {"margin": 0.03, "all methods": {"on_each_member's_sign": {"agree": 3, "disagree": 0}, "on_each_pair's_order": {"agree": 3, "disagree": 0}}, "r²SCAN against r²SCAN+rVV10": {"on_each_member's_sign": {"agree": 3, "disagree": 0}, "on_each_pair's_order": {"agree": 3, "disagree": 0}, "mean_difference": 0.0133, "mean_absolute_difference_as_percent_of_the_mean_size": 0.3, "mean_absolute_difference_in_changes_between_members_as_percent_of_their_mean_size": 4.8}, "PBEsol against r²SCAN+rVV10": {"on_each_member's_sign": {"agree": 3, "disagree": 0}, "on_each_pair's_order": {"agree": 3, "disagree": 0}, "mean_difference": -0.483, "mean_absolute_difference_as_percent_of_the_mean_size": 12.1, "mean_absolute_difference_in_changes_between_members_as_percent_of_their_mean_size": 14.3}, "LDA against r²SCAN+rVV10": {"on_each_member's_sign": {"agree": 3, "disagree": 0}, "on_each_pair's_order": {"agree": 3, "disagree": 0}, "mean_difference": -0.49, "mean_absolute_difference_as_percent_of_the_mean_size": 12.3, "mean_absolute_difference_in_changes_between_members_as_percent_of_their_mean_size": 19.0}, "HSE06 against r²SCAN+rVV10": {"on_each_member's_sign": {"agree": 3, "disagree": 0}, "on_each_pair's_order": {"agree": 3, "disagree": 0}, "mean_difference": 1.09, "mean_absolute_difference_as_percent_of_the_mean_size": 27.2, "mean_absolute_difference_in_changes_between_members_as_percent_of_their_mean_size": 9.5}}}, {"quantity": "the barrier to uniform reversal by the tetragonal structure, in meV per formula unit", "methods_and_checks": ["DFT, from structures that the learned potential PET-MAD proposed. Each semilocal functional has its own relaxations, and any other method is a single point on those of r²SCAN+rVV10. A barrier is its top over the starting state, so it leaves out the larger climb from any lower structure on the way. Barriers have no measured values. The nearest checks against measurements follow, for r²SCAN+rVV10. The steepest slope of a uniform reversal's energy against its polarisation, on the route where it's least, against the coercive fields along c of (111) HfO2 films with Ce, Y or Zr: 7.7 times as large on 5 values (mark 50%). This missed our marks. Films switch by nuclei and moving walls."], "members": [{"member": "Hf0.5Zr0.5O2", "r²SCAN+rVV10": 46.2, "r²SCAN": 40.9, "PBEsol": 42.1, "LDA": 44.5, "HSE06": 36.8}, {"member": "HfO2", "r²SCAN+rVV10": 54.3, "r²SCAN": 50.5, "PBEsol": 49.7, "LDA": 50.4, "HSE06": 44.7}, {"member": "ZrO2", "r²SCAN+rVV10": 27.2, "r²SCAN": 22.8, "PBEsol": 24.0, "LDA": 25.3, "HSE06": 19.3}], "agreement": {"margin": 2.0, "all methods": {"on_each_member's_sign": {"agree": 3, "disagree": 0}, "on_each_pair's_order": {"agree": 3, "disagree": 0}}, "r²SCAN against r²SCAN+rVV10": {"on_each_member's_sign": {"agree": 3, "disagree": 0}, "on_each_pair's_order": {"agree": 3, "disagree": 0}, "mean_difference": -4.5, "mean_absolute_difference_as_percent_of_the_mean_size": 10.6, "mean_absolute_difference_in_changes_between_members_as_percent_of_their_mean_size": 5.5}, "PBEsol against r²SCAN+rVV10": {"on_each_member's_sign": {"agree": 3, "disagree": 0}, "on_each_pair's_order": {"agree": 3, "disagree": 0}, "mean_difference": -3.97, "mean_absolute_difference_as_percent_of_the_mean_size": 9.3, "mean_absolute_difference_in_changes_between_members_as_percent_of_their_mean_size": 5.2}, "LDA against r²SCAN+rVV10": {"on_each_member's_sign": {"agree": 3, "disagree": 0}, "on_each_pair's_order": {"agree": 3, "disagree": 0}, "mean_difference": -2.5, "mean_absolute_difference_as_percent_of_the_mean_size": 5.9, "mean_absolute_difference_in_changes_between_members_as_percent_of_their_mean_size": 8.1}, "HSE06 against r²SCAN+rVV10": {"on_each_member's_sign": {"agree": 3, "disagree": 0}, "on_each_pair's_order": {"agree": 3, "disagree": 0}, "mean_difference": -8.97, "mean_absolute_difference_as_percent_of_the_mean_size": 21.1, "mean_absolute_difference_in_changes_between_members_as_percent_of_their_mean_size": 6.3}}}, {"quantity": "the barrier to uniform reversal across the cation planes, in meV per formula unit", "methods_and_checks": ["DFT, from structures that the learned potential PET-MAD proposed. Each semilocal functional has its own relaxations, and any other method is a single point on those of r²SCAN+rVV10. A barrier is its top over the starting state, so it leaves out the larger climb from any lower structure on the way. Barriers have no measured values. The nearest checks against measurements follow, for r²SCAN+rVV10. The steepest slope of a uniform reversal's energy against its polarisation, on the route where it's least, against the coercive fields along c of (111) HfO2 films with Ce, Y or Zr: 7.7 times as large on 5 values (mark 50%). This missed our marks. Films switch by nuclei and moving walls."], "members": [{"member": "Hf0.5Zr0.5O2", "r²SCAN+rVV10": 140.6, "r²SCAN": 151.2, "PBEsol": 140.6, "LDA": 138.5, "HSE06": 165.7}, {"member": "HfO2", "r²SCAN+rVV10": 153.2, "r²SCAN": 164.1, "PBEsol": 152.5, "LDA": 149.7, "HSE06": 178.3}, {"member": "ZrO2", "r²SCAN+rVV10": 121.7, "r²SCAN": 132.2, "PBEsol": 124.0, "LDA": 121.3, "HSE06": 149.3}], "agreement": {"margin": 2.0, "all methods": {"on_each_member's_sign": {"agree": 3, "disagree": 0}, "on_each_pair's_order": {"agree": 3, "disagree": 0}}, "r²SCAN against r²SCAN+rVV10": {"on_each_member's_sign": {"agree": 3, "disagree": 0}, "on_each_pair's_order": {"agree": 3, "disagree": 0}, "mean_difference": 10.7, "mean_absolute_difference_as_percent_of_the_mean_size": 7.7, "mean_absolute_difference_in_changes_between_members_as_percent_of_their_mean_size": 1.3}, "PBEsol against r²SCAN+rVV10": {"on_each_member's_sign": {"agree": 3, "disagree": 0}, "on_each_pair's_order": {"agree": 3, "disagree": 0}, "mean_difference": 0.533, "mean_absolute_difference_as_percent_of_the_mean_size": 0.7, "mean_absolute_difference_in_changes_between_members_as_percent_of_their_mean_size": 9.5}, "LDA against r²SCAN+rVV10": {"on_each_member's_sign": {"agree": 3, "disagree": 0}, "on_each_pair's_order": {"agree": 3, "disagree": 0}, "mean_difference": -2.0, "mean_absolute_difference_as_percent_of_the_mean_size": 1.4, "mean_absolute_difference_in_changes_between_members_as_percent_of_their_mean_size": 9.8}, "HSE06 against r²SCAN+rVV10": {"on_each_member's_sign": {"agree": 3, "disagree": 0}, "on_each_pair's_order": {"agree": 3, "disagree": 0}, "mean_difference": 25.9, "mean_absolute_difference_as_percent_of_the_mean_size": 18.7, "mean_absolute_difference_in_changes_between_members_as_percent_of_their_mean_size": 7.9}}}, {"quantity": "the barrier on the lowest free path found, in meV per formula unit", "methods_and_checks": ["DFT, from structures that the learned potential PET-MAD proposed. Each semilocal functional has its own relaxations, and any other method is a single point on those of r²SCAN+rVV10. A barrier is its top over the starting state, so it leaves out the larger climb from any lower structure on the way. On a free path the rows of atoms needn't reverse in step, so its barrier depends on the cell's size. The main method is r²SCAN+rVV10. The other methods have only the saddle that is highest in the main one. Barriers have no measured values. The nearest checks against measurements follow, for r²SCAN+rVV10. The steepest slope of a uniform reversal's energy against its polarisation, on the route where it's least, against the coercive fields along c of (111) HfO2 films with Ce, Y or Zr: 7.7 times as large on 5 values (mark 50%). This missed our marks. Films switch by nuclei and moving walls."], "members": [{"member": "Hf0.5Zr0.5O2", "note": "Its own record lists a doubt. In PBEsol no saddle was found near the free path's top, so it has no value there.", "r²SCAN+rVV10": 33.7, "r²SCAN": 27.1, "LDA": 30.9, "HSE06": 25.3}, {"member": "HfO2", "r²SCAN+rVV10": 38.6, "r²SCAN": 33.7, "PBEsol": 32.3, "LDA": 35.9, "HSE06": 27.2}, {"member": "ZrO2", "note": "Its own record lists a doubt. On the free path HSE06 has only a point at the r²SCAN+rVV10 top, and is much lower there. Its own top may lie elsewhere on that path and be higher.", "r²SCAN+rVV10": 22.5, "r²SCAN": 18.2, "PBEsol": 20.6, "LDA": 23.3, "HSE06": 15.1}], "agreement": {"margin": 2.0, "all methods": {"on_each_member's_sign": {"agree": 3, "disagree": 0}, "on_each_pair's_order": {"agree": 2, "disagree": 0, "too_close_to_tell": 1}}, "r²SCAN against r²SCAN+rVV10": {"on_each_member's_sign": {"agree": 3, "disagree": 0}, "on_each_pair's_order": {"agree": 3, "disagree": 0}, "mean_difference": -5.27, "mean_absolute_difference_as_percent_of_the_mean_size": 16.7, "mean_absolute_difference_in_changes_between_members_as_percent_of_their_mean_size": 14.3}, "LDA against r²SCAN+rVV10": {"on_each_member's_sign": {"agree": 3, "disagree": 0}, "on_each_pair's_order": {"agree": 3, "disagree": 0}, "mean_difference": -1.57, "mean_absolute_difference_as_percent_of_the_mean_size": 6.6, "mean_absolute_difference_in_changes_between_members_as_percent_of_their_mean_size": 22.4}, "HSE06 against r²SCAN+rVV10": {"on_each_member's_sign": {"agree": 3, "disagree": 0}, "on_each_pair's_order": {"agree": 2, "disagree": 0, "too_close_to_tell": 1}, "mean_difference": -9.07, "mean_absolute_difference_as_percent_of_the_mean_size": 28.7, "mean_absolute_difference_in_changes_between_members_as_percent_of_their_mean_size": 24.8}, "PBEsol against r²SCAN+rVV10": {"on_each_member's_sign": {"agree": 2, "disagree": 0}, "on_each_pair's_order": {"agree": 1, "disagree": 0}, "mean_difference": -4.1, "mean_absolute_difference_as_percent_of_the_mean_size": 13.4, "mean_absolute_difference_in_changes_between_members_as_percent_of_their_mean_size": 27.3}}}, {"quantity": "the polarisation that reverses by the tetragonal structure, in μC/cm²", "methods_and_checks": ["DFT, from structures that the learned potential PET-MAD proposed. Each semilocal functional has its own relaxations, and any other method is a single point on those of r²SCAN+rVV10. The nearest checks against measurements follow, for r²SCAN+rVV10. The polarisation by the tetragonal route, against spontaneous ones inferred from Y-doped HfO2 films: 12% off on 3 values (mark 20%). This met our marks. That polarisation, against √3 times the remanent one of (111) HfO2 films with Ce, Y or Zr: 2.1 times as large on 5 values (mark 20%); the changes are 46% off; 2 of 2 go the right way. This missed our marks. A remanent value counts only the part of a film that is polar and switches."], "members": [{"member": "Hf0.5Zr0.5O2", "r²SCAN+rVV10": 47.7, "r²SCAN": 45.5, "PBEsol": 48.1, "LDA": 50.4}, {"member": "HfO2", "r²SCAN+rVV10": 48.8, "r²SCAN": 46.7, "PBEsol": 48.5, "LDA": 51.3}, {"member": "ZrO2", "r²SCAN+rVV10": 47.5, "r²SCAN": 45.1, "PBEsol": 47.9, "LDA": 50.0}], "agreement": {"margin": 0.3, "all methods": {"on_each_member's_sign": {"agree": 3, "disagree": 0}, "on_each_pair's_order": {"agree": 2, "disagree": 0, "too_close_to_tell": 1}}, "r²SCAN against r²SCAN+rVV10": {"on_each_member's_sign": {"agree": 3, "disagree": 0}, "on_each_pair's_order": {"agree": 2, "disagree": 0, "too_close_to_tell": 1}, "mean_difference": -2.23, "mean_absolute_difference_as_percent_of_the_mean_size": 4.7, "mean_absolute_difference_in_changes_between_members_as_percent_of_their_mean_size": 23.1}, "PBEsol against r²SCAN+rVV10": {"on_each_member's_sign": {"agree": 3, "disagree": 0}, "on_each_pair's_order": {"agree": 2, "disagree": 0, "too_close_to_tell": 1}, "mean_difference": 0.167, "mean_absolute_difference_as_percent_of_the_mean_size": 0.8, "mean_absolute_difference_in_changes_between_members_as_percent_of_their_mean_size": 53.8}, "LDA against r²SCAN+rVV10": {"on_each_member's_sign": {"agree": 3, "disagree": 0}, "on_each_pair's_order": {"agree": 2, "disagree": 0, "too_close_to_tell": 1}, "mean_difference": 2.57, "mean_absolute_difference_as_percent_of_the_mean_size": 5.3, "mean_absolute_difference_in_changes_between_members_as_percent_of_their_mean_size": 15.4}}}, {"quantity": "the polarisation that reverses across the cation planes, in μC/cm²", "methods_and_checks": ["DFT, from structures that the learned potential PET-MAD proposed. Each semilocal functional has its own relaxations, and any other method is a single point on those of r²SCAN+rVV10. The nearest checks against measurements follow, for r²SCAN+rVV10. The polarisation by the tetragonal route, against spontaneous ones inferred from Y-doped HfO2 films: 12% off on 3 values (mark 20%). This met our marks. That polarisation, against √3 times the remanent one of (111) HfO2 films with Ce, Y or Zr: 2.1 times as large on 5 values (mark 20%); the changes are 46% off; 2 of 2 go the right way. This missed our marks. A remanent value counts only the part of a film that is polar and switches."], "members": [{"member": "Hf0.5Zr0.5O2", "r²SCAN+rVV10": 67.6, "r²SCAN": 68.9, "PBEsol": 67.6, "LDA": 67.5}, {"member": "HfO2", "r²SCAN+rVV10": 68.1, "r²SCAN": 69.3, "PBEsol": 68.1, "LDA": 67.7}, {"member": "ZrO2", "r²SCAN+rVV10": 66.6, "r²SCAN": 68.1, "PBEsol": 66.9, "LDA": 67.0}], "agreement": {"margin": 0.3, "all methods": {"on_each_member's_sign": {"agree": 3, "disagree": 0}, "on_each_pair's_order": {"agree": 2, "disagree": 0, "too_close_to_tell": 1}}, "r²SCAN against r²SCAN+rVV10": {"on_each_member's_sign": {"agree": 3, "disagree": 0}, "on_each_pair's_order": {"agree": 3, "disagree": 0}, "mean_difference": 1.33, "mean_absolute_difference_as_percent_of_the_mean_size": 2.0, "mean_absolute_difference_in_changes_between_members_as_percent_of_their_mean_size": 20.0}, "PBEsol against r²SCAN+rVV10": {"on_each_member's_sign": {"agree": 3, "disagree": 0}, "on_each_pair's_order": {"agree": 3, "disagree": 0}, "mean_difference": 0.1, "mean_absolute_difference_as_percent_of_the_mean_size": 0.1, "mean_absolute_difference_in_changes_between_members_as_percent_of_their_mean_size": 20.0}, "LDA against r²SCAN+rVV10": {"on_each_member's_sign": {"agree": 3, "disagree": 0}, "on_each_pair's_order": {"agree": 2, "disagree": 0, "too_close_to_tell": 1}, "mean_difference": -0.0333, "mean_absolute_difference_as_percent_of_the_mean_size": 0.4, "mean_absolute_difference_in_changes_between_members_as_percent_of_their_mean_size": 53.3}}}]}